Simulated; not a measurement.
{"formula": "Sr2W3O10", "space_group": "C2/m", "property": "band gap", "method": {"name": "HSE06, without phonons or spin–orbit coupling", "program": "dft", "known_error": "In our one test on a magnet of a 4d or 5d metal HSE06's gap was about 2 eV wider than the measured one, and in 44 magnetic insulators of 3d metals it missed by 0.7 eV on average."}, "notes": ["Those differ slightly, which adds to the error of any difference between the runs, and can by itself fail a check.", "HSE06's band edges were sought on its k-mesh, at points where the ground state's bands lie at or near their edges, and where its own levels pointed to a narrower gap. So a place that symmetry doesn't fix is usually taken from those bands, and is only rough.", "Spin–orbit coupling, which is left out, may change this gap.", "An atomic sphere holds only a third to three quarters of a 4d or 5d ion's spin.", "Coordinates of k are in the reciprocal axes of the conventional cell.", "The remaining notes are on the crystal's structure and ground state.", "The gap in r²SCAN+U may be too narrow, but a U on Mo or W can also open a gap in a crystal that is really a metal.", "The magnetic orders were compared without spin–orbit coupling, which is strong on W, and can change which is lowest.", "r²SCAN+U can choose the wrong magnetic order, or give one to a crystal that really has none.", "A U can give moments to a compound with one d electron that really has none, as it does the metal SrVO₃, and VO₂, whose ions really pair."], "caution": "Some of these results are doubtful; see the notes after them.", "structure": {"cell": {"a": 18.384, "b": 5.982, "c": 7.669, "beta": 113.24}, "sites": [["Sr", "4i", 0.1024, 0, 0.7175], ["Sr", "4i", 0.2042, 0, 0.3281], ["W", "4g", 0, 0.2495, 0], ["W", "4i", 0.3123, 0, 0.9637], ["W", "4i", 0.4154, 0, 0.5145], ["O", "4e", 0.25, 0.25, 0], ["O", "4h", 0, 0.2881, 0.5], ["O", "4i", 0.0194, 0, 0.1817], ["O", "4i", 0.2682, 0, 0.7126], ["O", "4i", 0.3715, 0, 0.2455], ["O", "4i", 0.4736, 0, 0.7961], ["O", "8j", 0.1071, 0.2598, 0.0299], ["O", "8j", 0.1453, 0.2656, 0.4829]], "relaxed_in": "r²SCAN+U (U = 3 eV on W)", "starting_structure": "a calculated one from the Alexandria database"}, "values": {"band_gap_eV": 0.75, "gap_type": "indirect", "valence_top_at": "near k = (0, 0.46, 0.02)", "conduction_bottom_at": "zone-boundary point k = (1, 0, 0)", "least_direct_gap_eV": 0.87, "least_direct_gap_at": "near k = (0, 0.46, 0.02)", "band_gap_with_spin_orbit_eV": null, "sizes_of_the_largest_moments_within_atomic_spheres_μB": {"W": 0.31}}, "ground_state": {"method": "r²SCAN+U", "program": "dft", "energy_above_hull_meV_per_atom": 86, "band_gap_eV": 1.06, "band_gap_with_spin_orbit_eV": 1.04, "magnetic_order": "antiferromagnetic"}, "notes_on_the_results": {"notes": ["HSE06 can hold up moments and open a false gap in a compound of a 4d or 5d metal that is really a metal, as many ruthenates and molybdates are.", "HSE06 with spin–orbit coupling isn't set up here for magnets. The change that the coupling makes in r²SCAN+U would leave a gap of 0.73 eV, but what it does to this partly filled shell there needn't hold in HSE06.", "The remaining notes are on the crystal's structure and ground state.", "A U works against bonds between atoms of Mo or W, and favours moments in their place. In this crystal, atoms of Mo or W have moments, and their polyhedra share edges or faces. Not all such neighbours really bond. But if these do, their moments, their couplings and the gap may be false, and a form with shorter bonds may be more stable. An oxide may also seem much more stable than it is: of 36 with such moments, the U lowered the energy above the hull in 28, and by over 100 meV per atom in 11."]}, "run_times": {"this_property": ["HSE06 single point with band energies (30 atoms, 36 k-points, bands at 8 k-points, spin-polarised): 2.0 min on 32 vCPUs (AMD EPYC).", "PBEsol+U single point, 2 runs (30 atoms, 8 k-points, spin-polarised): 17 to 53 s each on 4 vCPUs (Intel Xeon).", "PBEsol+U search for the lowest filling of the orbitals (30 atoms, 8 k-points, spin-polarised, light settings): 78 s on 4 vCPUs (AMD EPYC 9R45).", "HSE06 single point with band energies (30 atoms, 36 k-points, bands at 8 k-points, spin-polarised): 5.6 min on 32 vCPUs (AMD EPYC).", "Together these used 4.2 vCPU-hours."]}}